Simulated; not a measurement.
{"formula": "Si", "space_group": "Fd-3m", "property": "point defect", "of": {"defect": "Y on Si's site"}, "method": {"name": "DD-RSH-CAM supercell at one k-point, with the atoms relaxed from where r²SCAN left them after a search in PBEsol, and corrected for its size, with r²SCAN's changes of energy in a larger supercell of 256 atoms", "program": "VASP 6.6.1, with our DFT code for the band gap and the permittivities, our DFT code for the step to the valence-band top, and pydefect 0.10.1 for the correction", "known_error": "This sort of defect wasn't checked systematically, but donors' levels deeper than 0.1 eV were 0.4 eV from measured ones on average, and anion vacancies' 0.2 eV; those tests had no larger supercell and no relaxation in the hybrid. This method failed a later check on impurities in Si. It missed 2 of 9 measured levels, and we allowed at most a fifth. With each missed one put at a band edge, it was off by 11% of the gap on average, and a guess of mid-gap by 25%. That leaves out 24 more, which it hadn't settled or hadn't been run for. Any check of this hybrid's levels against measurement, here or in the notes, used r²SCAN's step from the supercell's highest filled level to the valence-band top. None was repeated with the hybrid's own step, which is used here. That step is calculated in our DFT code, and is taken to be the same in VASP. None of our checks against measurement used the larger supercell that is used here, or its k-point."}, "notes": ["Charges from +1 to −1 were calculated, in a supercell of 54 atoms whose images lie 11.5 Å apart. There, at one mean-value k-point, away from Γ, VASP relaxed ten defect structures with PBEsol, and then, with r²SCAN, the best at each charge that the defect held. A relaxation stops, often at its first step in the second functional, once it is predicted to gain under 4 meV more in the first or 8 meV in the second, and that gain is counted. One that runs out of steps may have up to 50 meV left. The size correction (after Kumagai and Oba) uses a static permittivity of 11.7."], "caution": "Some of these results are doubtful; see the notes after them.", "structure": {"origin_choice": 2, "cell": {"a": 5.444}, "sites": [["Si", "8a", 0.125, 0.125, 0.125]], "relaxed_in": "r²SCAN", "starting_structure": "a measured one from the Crystallography Open Database"}, "values": {"host_band_gap_eV": 1.08, "stable_charges": [1, 0, -1], "transition_levels": [{"charges": "+1/0", "above_valence_band_eV": 0.34, "below_conduction_band_eV": 0.75}, {"charges": "0/-1", "above_valence_band_eV": 0.51, "below_conduction_band_eV": 0.58}]}, "ground_state": {"method": "r²SCAN", "program": "our DFT code", "energy_above_hull_meV_per_atom": 0, "magnetic_order": "none"}, "notes_on_the_results": {"notes": ["VASP then relaxed the perfect cell and three of the defect's structures in DD-RSH-CAM, on the same lattice. The perfect cell's atoms hardly moved. The valence-band top is the perfect cell's highest level, moved by DD-RSH-CAM's own step from its k-point to the true top, and the gap of 1.1 eV is DD-RSH-CAM's by our DFT code. The step from the perfect cell's highest filled level to the valence-band top is 0.21 eV, by two DD-RSH-CAM runs in our DFT code on r²SCAN's structures: the perfect supercell at its one k-point, and the crystal's own cell on a k-mesh. Having only one k-point shifts that level, usually downwards through the exact exchange, and counting the step from it cancels that error. DD-RSH-CAM's share of exact exchange falls from 100% at short range to 8% at long range, which is the inverse of the crystal's electronic permittivity, and is half way between at 0.4 Å.", "With r²SCAN, VASP also relaxed the states that come within 1 eV of being stable in a larger supercell, of 256 atoms whose images lie 18.9 Å apart, and corrected them likewise. That changed their energies by +0.89 eV at +1, +0.56 eV at 0 and +0.30 eV at −1. That cell is body-centred cubic, and its one k-point, the zone's corner P, at (¼, ¼, ¼), keeps the whole symmetry of a tetrahedral site. The first cell's k-point doesn't, and so it splits degenerate levels, and can lower a defect's energy and distort it falsely. So a distortion that is described here may be partly or wholly false. DD-RSH-CAM wasn't run in that cell, and its energies at those charges are given the same changes. A still larger cell might move a level by up to as much again, either way.", "The structure changes from the first supercell to the larger, by about 0.4 Å at a charge of 0. So that change of energy includes a change of form, which the hybrid may not share, and the levels beside such a charge are less sure.", "As the Fermi level rises through the gap, the defect's charge goes from +1 to 0, then −1. (+1/0) lies 0.34 eV above the valence-band top and 0.75 eV below the conduction-band bottom. (0/−1) lies 0.51 eV above the valence-band top and 0.58 eV below the conduction-band bottom.", "At a charge of −1, it has 7 Si at 2.72 to 3.31 Å, where Si had 4 Si at 2.36 Å, and lies 1.0 Å off the site, and one Si atom has moved 1.4 Å away from the defect's site. At a charge of 0, with one unpaired electron and 53% of the atoms' spin on two Si and one Y, it has 6 Si at 2.69 to 3.16 Å, where Si had 4 Si at 2.36 Å, and lies 1.0 Å off the site, and one Si atom has moved 1.2 Å away from the defect's site. At a charge of +1, it has 8 Si at 2.69 to 3.28 Å, where Si had 4 Si at 2.36 Å, and lies 1.0 Å off the site, and 2 Si atoms have moved 0.8 Å away from the defect's site.", "The defect's own relaxation in DD-RSH-CAM gained 0.01 eV at +1, 0.01 eV at 0 and 0.01 eV at −1.", "No figures are given for its capture of an electron at a charge of 0, since the atoms' relaxation between the two charges was calculated only in the first supercell, whose k-point can distort them falsely.", "At a charge of +1 and 0 the larger supercell changed the energy by far more than is usual, which may come from the first cell's k-point or from a change of structure, so the energies and levels there are less sure. Only the nearest neighbours are listed, so longer bonds may be left out.", "The charge 0 is stable by only 0.08 eV, which is within this method's error, so it may not be stable at all.", "The remaining notes are on the crystal's structure and ground state.", "At its size, the gap in r²SCAN is typically 20 to 40% too narrow, by our tests, and can be under half the real one."]}, "run_times": {"this_property": ["Our DFT code, r²SCAN DFPT permittivity and Born charges with their ground state (2 atoms, 7×7×7 k-mesh, 12×12×12 k-mesh for the density and further k-points of its own for the field's response): 10 s on 4 vCPUs (Intel Xeon).", "Our DFT code, RPA@r²SCAN dielectric matrix at one q-point with its ground state (2 atoms, 2×2×2 k-mesh, 362 empty bands, 150 eV screening cutoff): 2 s on 4 vCPUs (Intel Xeon).", "Our DFT code, DD-RSH-CAM single point (2 atoms, 7×7×7 k-mesh): 3 s on 16 vCPUs (Intel Xeon).", "Our DFT code, DD-RSH-CAM's screened stand-in single point with band energies (2 atoms, 7×7×7 k-mesh, bands at 3 k-points): 5 s on 16 vCPUs (Intel Xeon).", "Our DFT code, r²SCAN single point (2 atoms, 6×6×6 k-mesh): 5 s on 4 vCPUs (Intel Xeon).", "Our DFT code, HSE06 single point with band energies (2 atoms, 7×7×7 k-mesh, bands at 3 k-points): 4 s on 16 vCPUs (Intel Xeon).", "Our DFT code, r²SCAN single point with band energies (2 atoms, 432 k-points, bands at 4 k-points): 5 s on 4 vCPUs (Intel Xeon).", "Our DFT code, r²SCAN DFPT Γ-point phonons, permittivity and Born charges with their ground state (2 atoms, 7×7×7 k-mesh, 12×12×12 k-mesh for the density and further k-points of its own for the field's response): 14 s on 4 vCPUs (Intel Xeon).", "pydefect, finite-size charge corrections, 15 runs: 2 to 4 s each on 4 vCPUs, summing to 47 s.", "Our DFT code, DD-RSH-CAM single point of the perfect supercell for the step to the valence-band top (54 atoms, 1 k-point): 23 s on 16 vCPUs (Intel Xeon).", "Our DFT code, DD-RSH-CAM single point with band edges for the step to the valence-band top (2 atoms, 576 k-points): 33 s on 16 vCPUs (Intel Xeon).", "Its runs, timed or not, include those on the perfect crystal, and the semilocal search for the defect's structures."]}}